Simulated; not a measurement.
{"formula": "Ni3Pa2O8", "space_group": "C2/m", "property": "altermagnetism and spin splitting", "method": {"name": "r²SCAN+U (U = 2.4 eV on Ni)", "program": "dft", "known_error": "Its classing of a given order agreed with a second analysis for all 137 antiferromagnets in our tests, so it is as sure as the calculated order and structure."}, "notes": ["These values belong to the calculated collinear order, which may well not be the real one, and another order would have others.", "The values leave out spin–orbit coupling.", "The remaining notes are on the crystal's structure and ground state.", "Few compounds of Pa have been made, so a missing competing phase is likelier than usual.", "In our tests on oxides of divalent Mn or Ni, the gap in r²SCAN with a U was mostly too narrow, by up to 1.8 eV.", "With spin–orbit coupling a gap in r²SCAN+U is usually too narrow, so it needn't be nearer the real one than the gap without.", "r²SCAN+U can choose the wrong magnetic order, or give one to a crystal that really has none."], "structure": {"cell": {"a": 9.327, "b": 6.841, "c": 4.956, "beta": 91.13}, "sites": [["Ni", "2a", 0, 0, 0], ["Ni", "4h", 0, 0.2239, 0.5], ["Pa", "4i", 0.3066, 0, 0.0668], ["O", "4i", 0.1198, 0, 0.3304], ["O", "4i", 0.4416, 0, 0.7331], ["O", "8j", 0.1407, 0.2002, 0.8296]], "relaxed_in": "r²SCAN+U (U = 2.4 eV on Ni)", "starting_structure": "a calculated one from the Alexandria database"}, "values": {"is_altermagnet": false, "largest_spin_moment_within_a_sphere_μB": 1.7}, "ground_state": {"method": "r²SCAN+U", "program": "dft", "energy_above_hull_meV_per_atom": 128, "magnetic_order": "antiferromagnetic"}, "notes_on_the_results": {"notes": ["In the calculated order, spins are parallel out to 3.06 Å, and opposed in all of the Ni2–Ni2 pairs at 3.78 Å and in half at 4.68 Å. An element's sites are numbered as they come in the structure. The real crystal's pattern can be another.", "It isn't an altermagnet, since a translation takes one spin's atoms to the other's, which makes the two spins' bands the same at every k-point. None of the orders that were searched is one."]}}